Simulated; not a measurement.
{"formula": "Sr3Ag4Ga4", "space_group": "Immm", "property": "orbital make-up of the electronic states", "method": {"name": "r²SCAN, with Löwdin's projections of the states", "program": "our DFT code", "known_error": "In our tests on 61 crystals, our DFT code and VASP agreed within 0.05 eV on a centre and 1 point on a share nine times in ten, but another choice of orbitals often changes a share by 10 to 60% of itself, and typically moves a centre by 0.1 eV, or by 0.3 for an early metal's d and 0.7 for a metal's p."}, "notes": ["Our DFT code projects the states on free atoms' orbitals, made orthogonal by Löwdin's method, and our own script averages over energy, so counts and shares are approximate.", "A shell's centre is the mean energy of the middle 80% of its filled states, over all its element's atoms, and its marks are the means around their 10% and 90% points. Its count includes its share of the bonds, so a formally empty shell has one too.", "Energies are from the Fermi level, and states are counted down to −12 eV, or −17 for Ga 4s and Ga 4p. A shell may have gaps between its marks, so its centre is a mean and needn't be a level. Weight in a distant band can pull a mark far out, and the centre too.", "Densities of states are of both spins, and are converged to about 5%, except beside narrow peaks and in dips. Those at the Fermi level are averaged over about 0.1 eV, so beside a steep edge they take in its tail.", "The rest of the states lies in shells that aren't named, such as most elements' outer s, or in no orbital, as between the atoms. Most metals' empty p shells aren't projected on, so their neighbours' counts and shares take in part of that weight.", "The empty d shell of Sr is projected on for the shares, and not for the counts.", "The d shell of Sr is wide enough to take in part of the neighbours' states, so its weight at the Fermi level can be too high."], "caution": "The crystal's structure or ground state is in some doubt; see the notes after the results.", "values": {"filled_shells": {"Ag 4d": {"electrons_per_atom": 9.8, "centre_eV": -5.16, "lower_mark_eV": -5.9, "upper_mark_eV": -4.5}, "Ga 4s": {"electrons_per_atom": 1.5, "centre_eV": -6.24, "lower_mark_eV": -7.9, "upper_mark_eV": -1.9}, "Ga 4p": {"electrons_per_atom": 2.8, "centre_eV": -2.01, "lower_mark_eV": -5.5, "upper_mark_eV": -0.3}}, "states_at_the_fermi_level_per_eV_per_atom": 0.48, "mean_states_per_eV_per_atom_in_ranges_from_the_fermi_level": {"−1.5 to 0 eV": 0.47, "−0.3 to 0 eV": 0.47, "0 to 0.3 eV": 0.53, "0 to 1.5 eV": 0.48}, "shares_at_the_fermi_level_percent": {"Ga 4p": 55, "Sr 4d": 26, "Ag 4d": 5, "Ga 4s": 3, "the rest": 10}, "states_at_the_fermi_level_per_eV_per_atom_of_its_element": {"Sr 4d": 0.47, "Ag 4d": 0.069, "Ga 4s": 0.038, "Ga 4p": 0.73}}, "structure": {"cell": {"a": 4.443, "b": 4.581, "c": 26.226}, "sites": [["Sr", "2a", 0, 0, 0], ["Sr", "4j", 0.5, 0, 0.3518], ["Ag", "4i", 0, 0, 0.2497], ["Ag", "4j", 0.5, 0, 0.0978], ["Ga", "4i", 0, 0, 0.4516], ["Ga", "4j", 0.5, 0, 0.1979]], "relaxed_in": "r²SCAN", "starting_structure": "a calculated one from the Alexandria database"}, "ground_state": {"method": "r²SCAN", "program": "our DFT code", "energy_above_hull_meV_per_atom": 54, "magnetic_order": "antiferromagnetic"}, "notes_on_the_results": {"notes": ["Within 1.5 eV of the Fermi level the density of states, per eV and atom and averaged over about 0.1 eV, is highest (0.57) at +0.30 eV. Within 1.5 eV of the Fermi level it is lowest (0.35) at the upper end of that range.", "The remaining notes are on the crystal's structure and ground state.", "Only some starts reach its moments, and DFT often gives such a metal moments that the real one lacks, so this one's may not be real."]}, "run_times": {"this_property": ["Our DFT code, r²SCAN single point with density of states, 4 runs (22 atoms, 6×6×6 k-mesh, 11×11×11 k-mesh for the density of states, spin-polarised): 5.6 to 7.4 min each on 16 vCPUs (AMD EPYC), summing to 26 min.", "Of these, the runs added for the analysis of the shells (methods run: r²SCAN) used 3.5 vCPU-hours.", "Of these, the runs added for the analysis of the Fermi level (methods run: r²SCAN) used 3.4 vCPU-hours.", "A calculation may also rest on runs that weren't added for it."]}}